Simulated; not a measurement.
{"formula": "LaMnN3", "space_group": "C2/m", "property": "altermagnetism and spin splitting", "method": {"name": "r²SCAN", "program": "dft", "known_error": "Its classing of a given order agreed with a second analysis for all 137 antiferromagnets in our tests, so it is as sure as the calculated order and structure."}, "notes": ["The remaining notes are on the crystal's structure and ground state.", "r²SCAN can choose the wrong magnetic order, or give one to a crystal that really has none."], "caution": "The crystal's structure or ground state is in some doubt; see the notes after the results.", "structure": {"cell": {"a": 11.066, "b": 4.191, "c": 7.062, "beta": 120.02}, "sites": [["La", "4i", 0.2257, 0, 0.2573], ["Mn", "4i", 0.0419, 0, 0.6941], ["N", "4i", 0.1511, 0, 0.5449], ["N", "8j", 0.0845, 0.3508, 0.8814]], "relaxed_in": "r²SCAN", "starting_structure": "a calculated one from the Materials Project"}, "values": {"is_altermagnet": false, "largest_spin_moment_within_a_sphere_μB": 2.63}, "ground_state": {"method": "r²SCAN", "program": "dft", "energy_above_hull_meV_per_atom": 84, "magnetic_order": "antiferromagnetic"}, "notes_on_the_results": {"notes": ["In the calculated order, spins are opposed in all of the Mn–Mn pairs at 2.42 Å. The real crystal's pattern can be another.", "It isn't an altermagnet, since an inversion takes one spin's atoms to the other's, which makes the two spins' bands the same at every k-point. None of the orders that were searched is one.", "The remaining notes are on the crystal's structure and ground state.", "Without a U, the gap in r²SCAN of a compound with moments on an open d shell can be several times too narrow."]}}